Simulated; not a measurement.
{"title": "On amorphous HfO₂ with 6.7 F per nm², one Hf atom takes 1 NMe₂ in exchange for the surface's halide", "sort": "ligand exchange", "process": "A model of a step in thermal atomic layer etching. Materials and reagents are varied systematically, so this pair needn't be a known or workable etch.", "surface": "amorphous HfO₂ with 6.7 F per nm². The reacting atom is one of the top Hf atoms, chosen for its bonds to F. As prepared it has 5 F and 1 O as neighbours, of which 1 F is terminal. But the starting surface here is a rebuilt form that a search found, 0.21 eV below the prepared one in r²SCAN+rVV10, in which the Hf atom has 5 F and 1 O as neighbours. An O and an F beside that atom have traded sites.", "notation": "Each energy is that of its equation's right side less the left, so it's negative where energy is released. What isn't in square brackets is a gas. NMe₂ is dimethylamide.", "series": [{"series": "On fluorides and fluorinated surfaces, a metal atom takes 1 NMe₂ in exchange for the surface's halide", "what_changes": "the surface", "here": "amorphous HfO₂ with 6.7 F per nm²"}, {"series": "On surfaces of HfO₂ that end in a halide, a metal atom takes 1 NMe₂ in exchange for the surface's halide", "what_changes": "the face or the site", "here": "amorphous HfO₂ with 6.7 F per nm²"}, {"series": "On amorphous HfO₂ with 6.7 F per nm², one Hf atom takes 1 of an anionic ligand in exchange for the surface's halide", "what_changes": "the ligand", "here": "NMe₂"}, {"series": "On amorphous HfO₂ with 6.7 F per nm², one Hf atom takes one NMe₂ after another", "what_changes": "their number", "here": 1}], "method": {"slab": "The slab was cut from a glass that the learned potential PET-MAD-S 1.6 quenched from the melt, and that r²SCAN+rVV10 relaxed to zero stress. Its lower part is held, and carries three split water molecules. That potential placed the water, and annealed the slab, and r²SCAN+rVV10 then chose among several forms. The top's F atoms took the places of the hydroxyls from four split water molecules. For this record DFT relaxed all but the 49 held atoms of the slab's 97 (Hf₂₈H₆O₅₅F₈), in a periodic cell of 11.05 by 10.82 Å at 92° (1.19 nm²) that is 32.5 Å high.", "dft": "Plane-wave PAW DFT in our DFT code, with a cutoff of 570 eV (around which the plane waves fade out), the Γ point alone, Gaussian smearing of 0.02 eV and a dipole correction. Each gas is one molecule in a box, at the same cutoff. Structures were converged on r²SCAN+rVV10's own forces, to 0.03 eV/Å unless a doubt says otherwise, by our optimiser, in which a learned potential only chooses the next point. Each energy is then a single point with a search for lower electronic states, magnetic ones included. The values in HSE06-D3(BJ), rev-vdW-DF2, RPBE and ωB97M-V are such single points on r²SCAN+rVV10's structures, and not those methods' own minima or saddles. RPBE has no dispersion term, so can put a state that dispersion binds, as it does a large adsorbed molecule, far too high.", "search": "Each changed surface was searched with the potential PET-MAD-S 1.6, learned from r²SCAN without spin, with D3(BJ) added, in 144 to 528 relaxations from random starts, short hot dynamics, ligands placed anew and hops of anions. Only forms in which every ligand is whole and bonded to the reacting atom, and no other metal atom has moved by over 1.6 Å, were counted. Those counts include a deeper search, from new starts and with more moves of anions, for the surface without its Hf atom and 4 F. The vacancy was also searched without the limit on moves, which gained 0.1 eV at most. More starts were then made from these states' forms and their relatives' (with other ligands, or more or fewer, on this slab or a like one), and most were first relaxed and ranked with a second learned potential. Such a start led DFT to the given form of [the starting surface] and [the surface with 1 NMe₂ on its Hf atom and 1 F fewer]. This record's counts and times leave out that ranking, and the starts that weren't kept. Molecules' shapes and spins were searched with the learned potential OrbMol-v2. DFT relaxed the lowest one or few of each, and its own lowest is given. A lower form may exist."}, "known_errors": ["This sort missed our check against the temperatures at which chlorosilanes and TiCl₄ begin to etch fluoride powders, which tests only an order. Over 17 cases, the energy of an atom's whole removal from one flat face in r²SCAN+rVV10 put 28 of 38 like pairs (74%) in the measured order, where the mark was 75% and chance gives 50%. Those cases rest on seven slabs, and no other ligand or sort of surface was tested.", "A search with twice the effort and another seed led DFT to a form of one of the changed surfaces over 0.1 eV lower in 11 of 46 repeated cases (by up to 1.33 eV). Those repeats were made without any deeper search. On halides, slabs with 1.5 to 2.1 times the atoms changed 12 cases' energies by 0.076 eV on average (2.1% of their mean size), and by at most 0.22. VASP, on the same structures and where it found the same total moments, changed 26 cases' energies by 0.035 eV on average (1.3% of their mean size), and by at most 0.18. A finer k-mesh changed 24 cases' energies by 0.007 eV on average (0.2% of their mean size), and by at most 0.08.", "With two or more ligands on the atom, one search alone can miss a far lower form. ", "Molecules and crystals passed our check of the changes between like cases, against measured or tabulated enthalpies, which include the vibrations that these energies lack. r²SCAN+rVV10's mean errors, with their shares of the enthalpies' mean size, were 0.17 eV (5%) for 19 sublimations of halides, 0.10 eV (9%) for 13 gaseous dimers and adducts, 0.31 eV (33%) for 9 gas reactions that each exchange two to four F for Cl (half of it from InF₃ alone) and 0.33 eV (35%) for 4 reactions that form gaseous acetylacetonates. In the first two groups its values mostly lie above the enthalpies. On r²SCAN+rVV10's structures the four shares were 4, 8, 50 and 52% in HSE06-D3(BJ); 11, 10, 39 and 46% in rev-vdW-DF2; 43, 42, 41 and 53% in RPBE; 4, 5, 35 and 24% in ωB97M-V.", "Energies are electronic ones, extrapolated to no smearing, with no zero-point, thermal or entropy terms and no spin–orbit coupling. They hold for this slab and coverage, and the slab's size wasn't varied for this case.", "These are differences between minima. No barrier was calculated, nor any decomposition of the ligands, and each gas is the one written molecule, though some would condense or form larger ones."], "doubts": ["This is one patch of 1.2 nm² of one glass, whose sites differ from each other and from other patches'."], "values": [{"quantity": "energy to take up the last ligand from its acid", "definition": "[the starting surface] + HNMe₂ → [the surface with 1 NMe₂ on its Hf atom and 1 F fewer] + HF", "eV": {"r²SCAN+rVV10": 0.65, "HSE06-D3(BJ)": 0.52, "rev-vdW-DF2": 0.62, "RPBE": 1.2, "ωB97M-V": 0.58}, "agreement": "The 4 methods with dispersion agree on the sign, and span 0.13 eV, or 20% of r²SCAN+rVV10's value. RPBE, without dispersion, has the same sign as r²SCAN+rVV10."}, {"quantity": "energy for the atom to leave with its ligands", "definition": "[the surface with 1 NMe₂ on its Hf atom and 1 F fewer] → [the surface without its Hf atom and 4 F] + HfF₃(NMe₂)", "eV": {"r²SCAN+rVV10": 4.98, "HSE06-D3(BJ)": 4.79, "rev-vdW-DF2": 4.06, "RPBE": 1.94, "ωB97M-V": 5.18}, "agreement": "The 4 methods with dispersion agree on the sign, and span 1.12 eV, or 22% of r²SCAN+rVV10's value. RPBE, without dispersion, has the same sign as r²SCAN+rVV10."}, {"quantity": "energy for the atom to leave as its plain halide", "definition": "[the starting surface] → [the surface without its Hf atom and 4 F] + HfF₄", "eV": {"r²SCAN+rVV10": 4.53, "HSE06-D3(BJ)": 4.27, "rev-vdW-DF2": 3.63, "RPBE": 1.97, "ωB97M-V": 4.66}, "agreement": "The 4 methods with dispersion agree on the sign, and span 1.03 eV, or 23% of r²SCAN+rVV10's value. RPBE, without dispersion, has the same sign as r²SCAN+rVV10."}, {"quantity": "energy of the whole removal from this site", "definition": "[the starting surface] + HNMe₂ → [the surface without its Hf atom and 4 F] + HfF₃(NMe₂) + HF", "eV": {"r²SCAN+rVV10": 5.63, "HSE06-D3(BJ)": 5.31, "rev-vdW-DF2": 4.69, "RPBE": 3.14, "ωB97M-V": 5.76}, "agreement": "The 4 methods with dispersion agree on the sign, and span 1.07 eV, or 19% of r²SCAN+rVV10's value. RPBE, without dispersion, has the same sign as r²SCAN+rVV10."}, {"quantity": "energy to take up the last ligand from another reagent", "definition": "[the starting surface] + Ga(NMe₂)₃ → [the surface with 1 NMe₂ on its Hf atom and 1 F fewer] + GaF(NMe₂)₂", "eV": {"r²SCAN+rVV10": -0.09, "HSE06-D3(BJ)": -0.16, "rev-vdW-DF2": -0.07, "RPBE": 0.29, "ωB97M-V": -0.12}, "agreement": "The 4 methods with dispersion agree on the sign, and span 0.09 eV. RPBE, without dispersion, has the opposite sign to r²SCAN+rVV10."}, {"quantity": "energy of the whole removal from this site by that reagent", "definition": "[the starting surface] + Ga(NMe₂)₃ → [the surface without its Hf atom and 4 F] + HfF₃(NMe₂) + GaF(NMe₂)₂", "eV": {"r²SCAN+rVV10": 4.89, "HSE06-D3(BJ)": 4.62, "rev-vdW-DF2": 3.99, "RPBE": 2.23, "ωB97M-V": 5.06}, "agreement": "The 4 methods with dispersion agree on the sign, and span 1.07 eV, or 22% of r²SCAN+rVV10's value. RPBE, without dispersion, has the same sign as r²SCAN+rVV10."}], "notes": ["Around the vacancy, 1 of the surface's own O has changed site. That state's energy includes this, on which the methods can differ much."], "states": {"about": "All of these are r²SCAN+rVV10's, unless a key names another method. An atom's number is its place in the cell, and a bonded neighbour is any atom within about 1.3 times the sum of the covalent radii. A slab's gap and edges are those of the whole thin slab at its k-points, surface states and underside included, so they aren't the material's own. Where a molecule has no bound empty level, its LUMO is a state of its box. The dipole is the whole cell's, and is positive where its positive end is on top. Numbers differ from state to state. Positions are those of the reacting atom, its ligands and their bonded neighbours, or of the atoms around a vacancy, with the vacuum along +z.", "each": [{"state": "the starting surface", "formula": "Hf₂₈H₆O₅₅F₈", "other_starts_relaxed_by_dft_lie_higher_by_eV": [0.21], "bonded_neighbours_Å": {"Hf55": "F97 1.88, F72 2.07, F94 2.12, F96 2.16, F95 2.20, O81 1.94"}, "bonds_that_tie_it_to_the_surface_Å": {"Hf55": [1.94, 2.07, 2.12, 2.16, 2.2]}, "bader_charges_e": {"Hf55": 2.83}, "gap_eV": {"r²SCAN+rVV10": 4.42, "HSE06-D3(BJ)": 5.53}, "band_edges_from_the_vacuum_eV": {"r²SCAN+rVV10": {"highest_filled": -7.47, "lowest_empty": -3.05}, "HSE06-D3(BJ)": {"highest_filled": -8.19, "lowest_empty": -2.66}}, "dipole_e_Å": -0.63, "positions_Å": "Hf55 4.42 5.08 17.03; F72 5.22 3.18 17.17; O81 6.02 6.02 16.47; F94 3.00 6.65 17.15; F95 2.74 3.65 16.98; F96 3.51 5.46 15.11; F97 4.49 5.29 18.90"}, {"state": "the surface with 1 NMe₂ on its Hf atom and 1 F fewer", "formula": "Hf₂₈C₂H₁₂NO₅₅F₇", "other_starts_relaxed_by_dft_lie_higher_by_eV": [0.34, 0.61, 0.65, 0.7], "bonded_neighbours_Å": {"Hf55": "F96 1.90, F72 2.11, F94 2.16, F95 2.20, O81 1.95, N97 2.25"}, "bonds_that_tie_it_to_the_surface_Å": {"Hf55": [1.95, 2.11, 2.16, 2.2]}, "ligands'_bonds_to_metal_atoms_Å": ["NMe₂: N97–Hf55 2.25, N97–Hf84 2.22"], "rise_from_its_starting_place_Å": 0.03, "bader_charges_e": {"Hf55": 2.77, "N97": -1.3, "sum over the ligands": -0.55}, "gap_eV": {"r²SCAN+rVV10": 4.43, "HSE06-D3(BJ)": 5.54}, "band_edges_from_the_vacuum_eV": {"r²SCAN+rVV10": {"highest_filled": -7.0, "lowest_empty": -2.58}, "HSE06-D3(BJ)": {"highest_filled": -7.73, "lowest_empty": -2.19}}, "dipole_e_Å": -0.32, "positions_Å": "Hf55 4.42 5.08 17.06; F72 5.17 3.11 17.23; O81 6.01 6.04 16.47; Hf84 1.91 6.94 15.40; F94 3.54 5.50 15.13; F95 2.73 3.67 16.99; F96 4.64 5.22 18.94; N97 2.91 6.72 17.38; C98 3.65 7.96 17.72; C99 1.95 6.43 18.47; H100 4.26 7.81 18.62; H101 2.95 8.78 17.91; H102 4.31 8.26 16.90; H103 2.48 6.33 19.42; H104 1.42 5.50 18.26; H105 1.23 7.25 18.55"}, {"state": "HNMe₂", "formula": "C₂H₇N", "bonded_neighbours_Å": {"H1": "N2 1.01"}, "bader_charges_e": {"H1": 0.34, "N2": -1.03}}, {"state": "HF", "formula": "HF", "bonded_neighbours_Å": {"H1": "F2 0.92"}, "bader_charges_e": {"H1": 0.72, "F2": -0.72}}, {"state": "the surface without its Hf atom and 4 F", "formula": "Hf₂₇H₆O₅₅F₄", "other_starts_relaxed_by_dft_lie_higher_by_eV": [0.21, 0.35, 0.42], "bonded_neighbours_Å": {"F92": "Hf82 1.91", "Hf82": "F92 1.91, O81 1.96, O67 1.99, O76 2.11, O54 2.18", "Hf77": "O23 2.00, O51 2.01, O73 2.07, O76 2.15, O53 2.24, O64 2.26", "Hf72": "O23 1.98, O57 1.99, O51 2.07, O65 2.08, F80 2.23, F75 2.34", "Hf70": "F69 1.89, O55 2.01, O78 2.05, O60 2.07, O66 2.11", "Hf24": "O44 2.00, O64 2.01, O25 2.02, O51 2.08, O10 2.11, O79 2.23", "O79": "Hf48 1.99, Hf38 2.20, Hf24 2.23", "Hf38": "O34 1.99, O29 2.05, O10 2.09, O55 2.13, O79 2.20, O83 2.29, O44 2.34"}, "gap_eV": {"r²SCAN+rVV10": 4.35, "HSE06-D3(BJ)": 5.45}, "dipole_e_Å": -0.44, "positions_Å": "Hf24 4.00 3.95 12.77; Hf38 6.21 5.76 11.69; Hf70 7.59 6.55 15.21; Hf72 4.60 1.57 15.97; Hf77 2.01 3.12 15.26; O79 4.14 6.14 12.36; Hf82 1.89 7.03 15.51; F92 3.17 6.84 16.91"}, {"state": "HfF₃(NMe₂)", "formula": "HfC₂H₆NF₃", "bonded_neighbours_Å": {"Hf1": "F4 1.90, F3 1.90, F2 1.90, N5 1.99"}, "bader_charges_e": {"Hf1": 2.66, "F2": -0.72, "F3": -0.72, "F4": -0.71, "N5": -1.29}, "homo_lumo_gap_eV": {"r²SCAN+rVV10": 4.96, "HSE06-D3(BJ)": 5.78}, "positions_Å": "Hf1 7.86 9.25 9.48; F2 7.31 10.75 8.45; F3 6.28 8.40 10.15; F4 9.09 9.70 10.85; N5 8.76 7.96 8.26; C6 10.10 7.42 8.30; C7 7.98 7.47 7.14; H8 10.66 7.66 7.38; H9 10.09 6.33 8.41; H10 10.66 7.83 9.15; H11 8.43 7.74 6.18; H12 6.96 7.89 7.15; H13 7.88 6.38 7.17"}, {"state": "HfF₄", "formula": "HfF₄", "bonded_neighbours_Å": {"Hf1": "F5 1.89, F2 1.89, F4 1.89, F3 1.89"}, "bader_charges_e": {"Hf1": 2.78, "F5": -0.69}}, {"state": "Ga(NMe₂)₃", "formula": "GaC₆H₁₈N₃", "bonded_neighbours_Å": {"Ga1": "N11 1.81, N20 1.81, N2 1.81"}, "bader_charges_e": {"Ga1": 1.65, "N20": -1.27}}, {"state": "GaF(NMe₂)₂", "formula": "GaC₄H₁₂N₂F", "bonded_neighbours_Å": {"Ga1": "F2 1.76, N3 1.79, N12 1.79"}, "bader_charges_e": {"Ga1": 1.75, "F2": -0.75, "N12": -1.28}}]}, "run_times": ["r²SCAN+rVV10 relaxation in our DFT code, with the learned potential PET-MAD choosing the steps, 17 runs (92 to 105 atoms): 44 to 167 s each on 16 vCPUs (AMD EPYC, AMD EPYC 9755, Intel Xeon, Intel Xeon 6975P-C).", "r²SCAN+rVV10 single point in our DFT code, with a search for lower electronic states, 17 runs (92 to 105 atoms): 86 to 370 s each on 16 vCPUs (AMD EPYC, AMD EPYC 9755).", "search for low forms with the learned potential PET-MAD and D3(BJ), 4 runs (92 to 105 atoms): 970 to 3,118 s each on 16 vCPUs (AMD EPYC, Intel Xeon).", "search for low forms with the learned potential PET-MAD and D3(BJ), 2 runs (92 to 97 atoms): 1,340 to 1,864 s each on 32 vCPUs (AMD EPYC, Intel Xeon).", "rev-vdW-DF2 single point in our DFT code, with a search for lower electronic states, 4 runs (92 to 105 atoms): 72 to 140 s each on 16 vCPUs (AMD EPYC, AMD EPYC 9755, Intel Xeon 6975P-C).", "RPBE single point in our DFT code, with a search for lower electronic states, 4 runs (92 to 105 atoms): 41 to 128 s each on 16 vCPUs (AMD EPYC, AMD EPYC 9755, Intel Xeon 6975P-C).", "HSE06-D3(BJ) single point in our DFT code, with a search for lower electronic states, 2 runs (97 to 105 atoms): 20 to 21 s each on one H100.", "ωB97M-V single point in our DFT code, with a search for lower electronic states, 2 runs (97 to 105 atoms): 52 to 58 s each on one H100.", "search for a molecule's low forms with the learned potential OrbMol-v2, 6 runs (2 to 28 atoms): 16 to 105 s each on 8 vCPUs (AMD EPYC, Intel Xeon).", "r²SCAN+rVV10 relaxation of a molecule in our DFT code, with the learned potential OrbMol-v2 choosing the steps, 6 runs (2 to 28 atoms): 12 to 84 s each on 16 vCPUs (AMD EPYC).", "r²SCAN+rVV10 single point of a molecule in our DFT code, with a search for lower electronic states, 4 runs (2 to 13 atoms): 32 to 144 s each on 8 vCPUs (AMD EPYC).", "rev-vdW-DF2 single point of a molecule in our DFT code, with a search for lower electronic states, 4 runs (2 to 13 atoms): 18 to 73 s each on 8 vCPUs (AMD EPYC).", "RPBE single point of a molecule in our DFT code, with a search for lower electronic states, 4 runs (2 to 13 atoms): 9 to 48 s each on 8 vCPUs (AMD EPYC).", "HSE06-D3(BJ) single point of a molecule in our DFT code, with a search for lower electronic states, 2 runs (2 to 10 atoms): 19 to 29 s each on 8 vCPUs (AMD EPYC).", "ωB97M-V single point of a molecule in our DFT code, with a search for lower electronic states, 2 runs (2 to 10 atoms): 66 to 83 s each on 8 vCPUs (AMD EPYC).", "HSE06-D3(BJ) single point in our DFT code, with a search for lower electronic states (92 atoms): 20 s on one H200.", "ωB97M-V single point in our DFT code, with a search for lower electronic states (92 atoms): 46 s on one H200.", "HSE06-D3(BJ) single point of a molecule in our DFT code, with a search for lower electronic states, 4 runs (5 to 28 atoms): 11 to 15 s each on one H200.", "ωB97M-V single point of a molecule in our DFT code, with a search for lower electronic states, 3 runs (13 to 28 atoms): 17 to 29 s each on one H200.", "ωB97M-V single point of a molecule in our DFT code, with a search for lower electronic states (5 atoms): 17 s on one H100.", "HSE06-D3(BJ) single point in our DFT code, with a search for lower electronic states (92 atoms): 822 s on 16 vCPUs (AMD EPYC 9755).", "ωB97M-V single point in our DFT code, with a search for lower electronic states (92 atoms): 2,588 s on 16 vCPUs (AMD EPYC).", "r²SCAN+rVV10 single point of a molecule in our DFT code, with a search for lower electronic states, 2 runs (20 to 28 atoms): 36 to 44 s each on 16 vCPUs (AMD EPYC).", "rev-vdW-DF2 single point of a molecule in our DFT code, with a search for lower electronic states, 2 runs (20 to 28 atoms): 24 s each on 16 vCPUs (AMD EPYC).", "RPBE single point of a molecule in our DFT code, with a search for lower electronic states, 2 runs (20 to 28 atoms): 15 to 16 s each on 16 vCPUs (AMD EPYC)."]}